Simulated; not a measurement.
{"formula": "PbI2", "space_group": "P6_3mc", "property": "effective masses", "method": {"name": "r²SCAN+rVV10 without spin–orbit coupling or phonons, as the bare bands' conductivity masses, averaged over each edge's carriers at 300 K", "program": "The DFT code and BoltzTraP2 26.3.1", "known_error": "Without spin–orbit coupling, masses in compounds of Tl, Pb, Bi, Po or At can be far off, and in our tests on two lead chalcogenides were about four times the measured ones or more."}, "notes": ["A carrier's mass is the harmonic mean over directions.", "The distance to the next band is the least at one k-point, among the states within 0.1 eV of the edge.", "Spin–orbit coupling on its heavy atoms can change the masses markedly.", "The remaining notes are on the crystal's structure and ground state.", "Without spin–orbit coupling, the gap in r²SCAN+rVV10 of a halide of Tl or Pb is typically about 10% too narrow.", "With spin–orbit coupling a gap in r²SCAN+rVV10 is usually too narrow, so it needn't be nearer the real one than the gap without."], "structure": {"cell": {"a": 4.559, "c": 14.138}, "sites": [["Pb", "2b", "1/3", "2/3", 0], ["I", "2a", 0, 0, 0.1331], ["I", "2b", "1/3", "2/3", 0.3669]], "relaxed_in": "r²SCAN+rVV10", "starting_structure": "a measured one from the Crystallography Open Database"}, "values": {"electron_mass_mₑ": 0.39, "electron_masses_by_direction_mₑ": {"in the ab plane": 0.27, "along c": 2.0}, "electron_density_of_states_mass_mₑ": 0.49, "effective_density_of_conduction_states_at_300_K_per_cm3": 8.7e+18, "conduction_bottom_at": "Γ", "distance_to_the_next_conduction_band_eV": 0.0, "hole_mass_mₑ": 1.1, "hole_masses_by_direction_mₑ": {"in the ab plane": 1.3, "along c": 0.8}, "hole_density_of_states_mass_mₑ": 1.0, "effective_density_of_valence_states_at_300_K_per_cm3": 2.7e+19, "valence_top_at": "Γ", "distance_to_the_next_valence_band_eV": 0.31}, "ground_state": {"method": "r²SCAN+rVV10", "program": "dft", "energy_above_hull_meV_per_atom": 0, "magnetic_order": "none"}, "run_times": {"this_property": ["r²SCAN+rVV10 single point with band energies, 2 runs (6 atoms, 50 k-points): 12 s (bands at 24 k-points) and 18 s (bands at 72 k-points) on 4 vCPUs (AMD EPYC).", "r²SCAN+rVV10 single point with band energies, 4 runs (6 atoms, 50 k-points): from 7 s (bands at 117 k-points) to 17 s (bands at 320 k-points) on 16 vCPUs (AMD EPYC), summing to 51 s.", "BoltzTraP2, band interpolation and Boltzmann transport (6 atoms, 4 bands, 302 irreducible k-points): 11 s on 4 vCPUs (AMD EPYC).", "Together these used 16 vCPU-minutes."]}}